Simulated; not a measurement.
{"formula": "NiNb3(PO4)6", "space_group": "P1", "property": "band gap", "method": {"name": "HSE06, without phonons or spin–orbit coupling", "program": "dft", "known_error": "In our tests on 44 magnetic insulators of 3d metals, HSE06 missed the measured gap, mostly an edge of absorption, by 0.7 eV on average, and was usually too wide."}, "notes": ["HSE06's band edges were sought on its k-mesh, at points where the ground state's bands lie at or near their edges, and where its own levels pointed to a narrower gap. So a place that symmetry doesn't fix is usually taken from those bands, and is only rough.", "HSE06 can hold up moments and open a false gap in a compound that is really a metal, as many with one d electron or a mixed valence are.", "Coordinates of k are in the reciprocal axes of the conventional cell.", "The remaining notes are on the crystal's structure and ground state.", "r²SCAN+U can choose the wrong magnetic order, or give one to a crystal that really has none.", "With a U, an order of the d orbitals can distort a crystal far more than it really does."], "caution": "The crystal's structure or ground state is in some doubt; see the notes after the results.", "values": {"band_gap_eV": 2.06, "gap_type": "direct", "valence_top_at": "near k = (0, 0.33, 0)", "conduction_bottom_at": "near k = (0, 0.33, 0)", "least_direct_gap_eV": 2.06, "sizes_of_the_largest_moments_within_atomic_spheres_μB": {"Ni": 0.97}}, "structure": {"cell": {"a": 8.495, "b": 8.541, "c": 8.846, "alpha": 61.44, "beta": 89.73, "gamma": 60.43}, "sites": [["Ni", "1a", 0, 0, 0], ["Nb", "1a", 0.2113, 0.5693, 0.645], ["Nb", "1a", 0.4933, 0.0089, 0.4874], ["Nb", "1a", 0.7068, 0.5782, 0.1316], ["P", "1a", 0.1033, 0.0702, 0.2999], ["P", "1a", 0.3087, 0.07, 0.8205], ["P", "1a", 0.373, 0.5144, 0.3063], ["P", "1a", 0.6125, 0.5014, 0.8136], ["P", "1a", 0.8243, 0.8029, 0.3036], ["P", "1a", 0.8824, 0.8064, 0.8145], ["O", "1a", 0.0707, 0.669, 0.7883], ["O", "1a", 0.1199, 0.0479, 0.1401], ["O", "1a", 0.1361, 0.8725, 0.4735], ["O", "1a", 0.1486, 0.0383, 0.8392], ["O", "1a", 0.1965, 0.682, 0.1516], ["O", "1a", 0.2575, 0.2845, 0.7946], ["O", "1a", 0.2603, 0.1006, 0.337], ["O", "1a", 0.3512, 0.4968, 0.4858], ["O", "1a", 0.3524, 0.0823, 0.6469], ["O", "1a", 0.4413, 0.2932, 0.3397], ["O", "1a", 0.4446, 0.4808, 0.7864], ["O", "1a", 0.4932, 0.8901, 0.9791], ["O", "1a", 0.5435, 0.5367, 0.2787], ["O", "1a", 0.5571, 0.7171, 0.6418], ["O", "1a", 0.5988, 0.5355, 0.9715], ["O", "1a", 0.6358, 0.9267, 0.3354], ["O", "1a", 0.7238, 0.9265, 0.6409], ["O", "1a", 0.7997, 0.323, 0.8406], ["O", "1a", 0.8134, 0.6493, 0.2657], ["O", "1a", 0.8418, 0.9718, 0.1501], ["O", "1a", 0.8549, 0.6417, 0.9682], ["O", "1a", 0.8743, 0.9679, 0.8453], ["O", "1a", 0.913, 0.2703, 0.2651], ["O", "1a", 0.9825, 0.659, 0.4823]], "relaxed_in": "r²SCAN+U (U = 2.4 eV on Ni)", "starting_structure": "a calculated one from the Materials Project"}, "ground_state": {"method": "r²SCAN+U", "program": "dft", "energy_above_hull_meV_per_atom": 12, "band_gap_eV": 0.51, "magnetic_order": "ferromagnetic", "kind_of_order_is_decided_in_this_method": false}, "notes_on_the_results": {"notes": ["Both edges belong to the majority spin.", "The valence bands are as high at a point near k = (0.24, −0.19, 0), to within 0.01 eV.", "The conduction bands are as low at the zone-boundary point k = (0, 0.5, 0), to within 0.01 eV.", "The remaining notes are on the crystal's structure and ground state.", "The crystal's relaxation began in space group R3 with 34 atoms in the primitive cell, and didn't keep that symmetry.", "The magnetic order is undecided, since the lowest states are too close to rank with confidence. The spins lie 8.5 Å or more apart and hardly couple, so they would be paramagnetic at all but the lowest temperatures."]}, "run_times": {"this_property": ["HSE06 single point with band energies (34 atoms, 3×3×3 k-mesh, bands at 10 k-points, spin-polarised): 3.5 min on 32 vCPUs (AMD EPYC)."]}}